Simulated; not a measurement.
{"step": "CH3CH(CH3)OH* → CH3CH(CH3)O* + H*", "covered_by": "CH2CHCH2*, 3 in the cell, or 2.7 a nm²", "face": "Mo(110)", "about": "Part of a network of reactions for the thermal atomic layer deposition of Mo on itself. The slab was cut from the crystal at rev-vdW-DF2's lattice (a = 3.149 Å), and is 6.7 Å thick, with its lowest 50% of atoms held. In rev-vdW-DF2's tests of this slab with Cl, CO and an adatom, a finer k-mesh than the energies' moved an energy of adsorption by up to 0.03 eV (1.5%), a wider cell (where the site was the same) by 0.02 eV (0.8%), and more held layers by 0.02 eV (0.9%), where the percentages are of those energies' mean size. ", "method": "Plane-wave PAW DFT in our DFT code. rev-vdW-DF2 made the structures and vibrations, from starts that learned potentials proposed, and r²SCAN+rVV10, optB88-vdW and RPBE are single points on those structures. optB88-vdW is close kin to rev-vdW-DF2, so their agreement shows little. RPBE has no dispersion, so it binds large fragments too weakly, to the slab and to each other. A star marks what is adsorbed. Energies are electronic, with no zero-point energy unless they say so. PET-MAD ran with D3 dispersion. The slab is Mo64, with its lowest 32 atoms held, in a cell of 1.12 nm² by 25 Å, with a dipole correction. Its k-mesh is 2×2 shifted for structures and 3×3 for energies, which are extrapolated from a Gaussian smearing of 0.2 eV. Each energy had a search for lower electronic states. rev-vdW-DF2's also tested for a magnet, and the other methods have spin only where it found one. In a bond or a structure the slab's atoms are marked (s) and the layer's (l), and z is from the slab's highest atom under the layer alone. Atoms count as bonded within 1.22 times the sum of their covalent radii plus 0.1 Å, and hollows of different stacking aren't told apart. Wavenumbers are with the slab held still, so by the reduced mass the stretch of a bond to one of its atoms is too low, by up to about half where that atom is much the lighter. The layer is held still too, so the stretch of a heavy atom's bond to one of its light atoms can be several times too low. The layer's copies are spectators, and whatever the equation names is added to them. Every structure has that same count, which stay whole on the slab but are arranged anew, and its energy is taken against the layer alone, as its own search arranged it, which needn't be the lowest way. What is added can squeeze the spectators into the rest of a small cell, which can cost more than on a wide face at this coverage. Only a metal atom that is added, bare or in a complex, may bond to spectators, and not if one of its ligands is their like. Any other bond to one counts as another species, and so as another step. Whether such a layer would form, or last at a process's temperature, isn't tested here. Each reactant and product is at its lowest found, in a cell of its own with the whole layer.", "the_layer_alone_in_rev-vdW-DF2": {"copies_by_their_bonds": {"C to 1 Mo; C to 2 Mo; C to 3 Mo; H to 1 Mo (×2)": 2, "C to 1 Mo; C to 3 Mo (×2); H to 1 Mo (×2)": 1}}, "search": "The learned potential PET-MAD began 18 scans and 40 guesses with the bonds half made, tried tops in 64 further arrangements of the spectators, and refined the lowest. DFT tried 3 of its lowest paths, and a lower one may exist. Moves between sites, of the spectators too, are taken to be faster than the step.", "known_errors": ["Against 15 barriers of small molecules on Ru, Rh, Ir and NiAl, derived from measurements (three are those of functionals that match molecular beams, one of them RPBE), the mean absolute error was 0.41 eV (46% of the mean size) in rev-vdW-DF2, 0.50 (55%) in r²SCAN+rVV10, 0.35 (39%) in optB88-vdW and 0.16 (18%) in RPBE. On average rev-vdW-DF2 put the 7 from the gas 0.56 eV (77%) too low, the 5 splittings on the surface 0.29 eV (31%) too low and the 3 recombinations 0.28 eV (22%) too high. In rev-vdW-DF2, 29 differences between them of over 0.2 eV (0.87 on average) were 58% off, and 86% had the right sign. So rev-vdW-DF2 missed our pass mark (0.2 eV and 25%, with differences under 50% off and 85% right in sign). RPBE met it. Trends between faces are barely tested. No measured case had a halogen, a precursor or a large ligand, or was on Mo or a silicide.", "That check is of clean faces. Among spectators only two values were checked, water's binding among O on Ru and CO's barrier to burning among O on Rh (with 0.44 of a layer, against the measured 0.5), and the mean absolute error was 0.18 eV (20% of the mean size) in rev-vdW-DF2, 0.33 (37%) in r²SCAN+rVV10, 0.18 (21%) in optB88-vdW and 0.27 (30%) in RPBE. These are too few for a pass.", "A lower arrangement may exist. A fragment that is no step's reactant has seldom had such a start.", "Of 161 random states and tops on covered faces, a search twice as long from another seed found one lower by over 0.1 eV for 29 (18%), by 1.12 eV at most, and only a higher one for 25. It found one for 1 of the 2 that had none.", "In 14 random cases with no spin in the narrower cells, VASP's r²SCAN+rVV10 gave the saddles' heights over their two ends within 0.008 eV of this program's on average (1.0% of their mean size), and 0.04 eV at worst."], "outcome": "The top is a saddle that was converged on DFT's forces, with a negative curvature along its mode. DFT relaxations from its two sides gave the structures before and after it. Those could stop at 0.05 eV/Å, so either may be a shelf and no true minimum.", "top_above_the_reactants_eV": {"covered": {"rev-vdW-DF2": 0.49, "r²SCAN+rVV10": 0.53, "optB88-vdW": 0.48, "RPBE": 0.69, "range": "0.21 eV, 38% of their mean size (0.05 eV without RPBE)"}, "clean": {"rev-vdW-DF2": 0.28, "r²SCAN+rVV10": 0.29, "optB88-vdW": 0.3, "RPBE": 0.37}}, "top_above_the_free_molecule_eV": {"covered": {"rev-vdW-DF2": -0.22, "r²SCAN+rVV10": -0.3, "optB88-vdW": -0.34, "RPBE": 0.93, "range": "1.27 eV, 284% of their mean size (0.12 eV without RPBE)", "signs": "differ, but only by RPBE's"}, "clean": {"rev-vdW-DF2": -0.75, "r²SCAN+rVV10": -0.9, "optB88-vdW": -0.78, "RPBE": 0.24}}, "rise_of_the_top_from_the_clean_face_eV": {"rev-vdW-DF2": 0.53, "r²SCAN+rVV10": 0.6, "optB88-vdW": 0.44, "RPBE": 0.69, "range": "0.25 eV, 44% of their mean size (0.16 eV without RPBE)", "signs": "agree"}, "rates": {"about": "By transition-state theory, at kT/h over the highest in free energy of the top and the two sides, with no tunnelling, diffusion or count of equivalent paths. Where two fragments meet, a constant is per site, and is to be multiplied by both coverages. The adsorbate's atoms vibrate harmonically on a rigid slab, with imaginary modes and those under 50 cm⁻¹ raised to that, which understates the entropy of what is loosely bound. They leave out the layer's own vibrations and the entropy of its arrangements. The products apart have no energy here, so no rise to them is counted.", "°C": [200, 300, 400], "forward": {"rev-vdW-DF2_zero_point_change_to_the_top_eV": -0.18, "rev-vdW-DF2_prefactor_over_the_top_at_300_°C_per_s": "5.7e+12", "log10_rate_constant_per_s": {"rev-vdW-DF2": [9.4, 10.0, 10.5], "r²SCAN+rVV10": [9.0, 9.7, 10.2], "optB88-vdW": [9.5, 10.1, 10.6], "RPBE": [7.3, 8.3, 9.0], "range": [2.2, 1.8, 1.6], "range_without_RPBE": [0.5, 0.4, 0.4]}}, "from_the_gas": {"about": "Of an ideal gas that is trapped at every collision, and then either leaves or takes this step, on 15 sites a nm². It assumes a free way to where the path begins, which may be a ready hole in the layer, so the real chance may be orders of magnitude lower.", "collisions_per_site_and_s_at_10_Pa": [10000.0, 9500.0, 8700.0], "log10_chance_per_collision_if_the_way_in_is_free": {"rev-vdW-DF2": [-0.6, -1.1, -1.4], "r²SCAN+rVV10": [-0.2, -0.5, -0.8], "optB88-vdW": [-0.1, -0.3, -0.6], "RPBE": [-12.7, -11.1, -10.0], "range": [12.6, 10.8, 9.4], "range_without_RPBE": [0.5, 0.8, 0.8]}}}, "in_rev-vdW-DF2": {"apart": {"CH3CH(CH3)OH*": "O to 1 Mo", "H*": "H to 3 Mo"}, "along_the_path": {"before": {"eV_against_the_top_on_the_structures_mesh": -0.07, "parting_O11–H12_Å": 1.02, "bonded": "O to 2 Mo"}, "top": {"eV_against_the_top_on_the_structures_mesh": 0.0, "parting_O11–H12_Å": 1.17, "bonded": "O to 2 Mo"}, "after": {"eV_against_the_top_on_the_structures_mesh": -1.65, "parting_O11–H12_Å": 2.67, "bonded": "O to 3 Mo; H to 3 Mo"}}, "at_the_top": {"bonds_to_the_slab_Å": {"O11–Mo(s)": [2.27, 2.36]}, "own_bonds_Å": {"C1–C5": 1.52, "C5–C7": 1.52, "C5–O11": 1.47, "O11–H12": 1.17}, "bader_charge_e": -0.39, "bader_charges_e": {"C1": 0.02, "C5": 0.43, "C7": 0.01, "O11": -1.09}, "work_function_eV": {"the_layer_alone": 3.64, "with_it": 3.21}, "wavenumbers_cm-1": "954i 45 68 77 136 168 194 229 287 388 416 490 746 785 883 903 913 1070 1121 1149 1302 1311 1318 1340 1359 1412 1419 1431 1445 2900 2919 2931 2987 2999 3002 3020", "to_the_nearest_spectators_Å": ["H10–H(l) 2.35", "H12–H(l) 2.43", "H12–H(l) 2.45"], "structure_Å": "C1 0.00 0.00 3.76; H2 -0.37 -1.03 3.67; H3 -0.70 0.66 3.23; H4 0.01 0.27 4.82; C5 1.39 0.15 3.16; H6 2.09 -0.58 3.62; C7 1.94 1.56 3.31; H8 1.26 2.29 2.85; H9 2.06 1.81 4.38; H10 2.92 1.65 2.82; O11 1.34 -0.23 1.74; H12 1.95 -1.18 1.43; Mo(s) 0.00 0.22 -0.04; Mo(s) 2.76 0.13 -0.11; H(l) 5.01 2.45 2.09; H(l) 3.41 -3.03 2.03; H(l) 0.26 -2.83 2.07"}}, "notes": ["In RPBE the reactant lies above the free molecule at this structure, so barriers and rates from that state mean little there."], "doubts": ["The barrier to getting through the layer from the gas has no estimate here, and may be what limits this step."], "run_times": ["a search for a fragment's layers with the learned potential PET-MAD (128 atoms): 2,305 s on 16 vCPUs (AMD EPYC).", "anneals by molecular dynamics, and relaxations with a learned potential, and not DFT (88 atoms): 115 s on one shared H100.", "relaxations with a learned potential, and not DFT (88 atoms): 1 s on one shared H100.", "rev-vdW-DF2 relaxation of a slab in our DFT code, 4 runs (88 atoms): 65 to 91 s each on 16 vCPUs (AMD EPYC).", "rev-vdW-DF2 single point on a slab in our DFT code, with a search for lower electronic states, 3 runs (88 to 100 atoms): 36 to 932 s each on 16 vCPUs (AMD EPYC, Intel Xeon).", "a search for a fragment's poses with the learned potential PET-MAD (76 atoms): 435 s on 16 vCPUs (AMD EPYC).", "a search for a step's saddles with the learned potential PET-MAD, 2 runs (76 to 100 atoms): 920 to 1,126 s each on 16 vCPUs (AMD EPYC).", "a search for a fragment's poses among spectators with the learned potential PET-MAD (100 atoms): 659 s on 16 vCPUs (Intel Xeon).", "rev-vdW-DF2 search for a saddle and its ends in our DFT code, with the learned potential PET-MAD choosing the steps (100 atoms): 1,744 s on 16 vCPUs (Intel Xeon).", "r²SCAN+rVV10 single point on a slab in our DFT code, with a search for lower electronic states, 2 runs (88 to 100 atoms): 198 to 230 s each on 16 vCPUs (AMD EPYC, Intel Xeon).", "optB88-vdW single point on a slab in our DFT code, with a search for lower electronic states, 2 runs (88 to 100 atoms): 41 to 65 s each on 16 vCPUs (AMD EPYC).", "RPBE single point on a slab in our DFT code, with a search for lower electronic states, 2 runs (88 to 100 atoms): 42 to 97 s each on 16 vCPUs (AMD EPYC, Intel Xeon).", "rev-vdW-DF2 force constants of an adsorbate by finite differences in our DFT code, 2 runs (100 atoms): 833 to 1,175 s each on 16 vCPUs (AMD EPYC, Intel Xeon)."]}